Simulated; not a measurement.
{"material": "amorphous SiO₂/largely crystalline HfO₂ with an oxide layer of 75% Zr and 25% Ce", "family": "dipole layers between amorphous silica and largely crystalline hafnia", "design": {"dopant": "Ce", "codopant": "Zr", "share": 75}, "added_cations_1e14_per_cm2": {"Ce": 1.81, "Zr": 5.44}, "method": "Learned potentials made this structure. NEP89 quenched the two films, and PET-MAD relaxed them, and then, with every mass set to 25 u, melted the middle of the stack at 5000 K, held it at 3200 K for 4.5 ps, cooled it to 1400 K in 9 ps and then to 100 K, and relaxed it. r²SCAN at 500 eV (PAW, Γ point, dipole correction) then relaxed it for up to 12 steps, towards 0.12 eV/Å. Atoms tagged 0 stayed where the potentials put them, and those tagged 2 moved as one body. The undoped stacks' and crystalline oxides' values were calculated beforehand in the DFT code, with the same PAW files. A threshold shift is the vacuum step of a blank, which is the same stack with a layer of HfO₂, less this stack's.", "check_against_measurements": "This method missed its check: for six elements, differences between mean shifts were 0.32 V off, where 0.25 was allowed and predicting no change gives 0.44. That supports a large change's direction, and not its size. The other quantities are unchecked. No measured shift was compared for Ce. No measured shift was compared for Zr.", "limits": "There is no silicon channel, gate metal or fixed charge, and the layer was put at the interface by hand. The potentials have no explicit long-range electrostatics. PET-MAD's energies favour large dipoles more than r²SCAN's do, so it probably exaggerates differences between layers. The slab's free faces can set its gap. The melt's height is fixed by an assumed volume for each oxide, which the added thickness mostly repeats.", "note": "This is one small glass. Its step scatters from glass to glass by 0.6 to 1.2 V, depending on the layer, so only the mean of many is a prediction. A state's shares are as the DFT code divides it among the atoms, and another division would give other shares.", "zero_of_the_shifts": "The blank only adds HfO₂ to HfO₂, which should shift nothing, yet its vacuum step lies 0.26 ± 0.05 V from that of the stack with no layer, for an unknown cause. So the zero of these shifts is unsure by about that much, and those from the blank were mostly more negative than the measured ones.", "threshold_shift_of_all_cells_V": {"mean": -0.289, "standard_error": 0.06, "cells": 124, "mean_from_the_stack_with_no_layer": -0.02}, "r2SCAN": {"vacuum_step_hafnia_less_silica_eV": 0.315, "slab_gap_eV": 0.789, "highest_filled_state_shares": {"O": 0.95, "Si": 0.0, "Hf": 0.05, "Zr": 0.0, "Ce": 0.0}, "lowest_empty_state_shares": {"O": 0.03, "Si": 0.0, "Hf": 0.0, "Zr": 0.0, "Ce": 0.96}, "threshold_shift_V": -1.063, "largest_force_left_eV_per_angstrom": 0.073, "dopants": {"Ce": {"effective_coordination_number": 3.07, "oxygen_bond_angstrom": 2.112, "share_of_its_oxygens_on_Si": 0.57, "share_of_its_oxygens_on_Hf": 0.14}, "Zr": {"effective_coordination_number": 4.87, "oxygen_bond_angstrom": 2.071, "share_of_its_oxygens_on_Si": 0.22, "share_of_its_oxygens_on_Hf": 0.61}}, "Si_O_Si_bridges": 43, "oxygens_on_one_Si": 9, "O_O_bonds": 0}, "structure_from_the_learned_potentials": {"cell_angstrom": [10.5, 10.5, 29.0], "elements": "O Si Si O Si Si O O O O O O O O Si Si O Si O O Si O Si O O O O O O O O O Si Si Si Si O Si O O O O O O O O O Si Si Si O O Si O Si Si Si O O Si O Si O O O O O O O O Si O O O O Hf O Hf Hf O O Hf O O Hf O O O O O O O O O Hf O O O O Hf Hf O Hf Hf Hf O O Hf O Hf O O Hf Hf Hf O Hf O Hf Hf O Hf O O O O O O O O O O O O Hf O O Hf O O Hf Hf O O O Zr O O O Zr O O O O O O O O Zr O Zr O Zr Ce O Zr O Ce", "tags": "001111010100100111101010100001111000001110011111100001000101111000001001212112212111211222221112121212211222212222211212111111122121111222211212111111111111111111111111", "positions_angstrom": [[3.792, 8.636, 7.576], [7.759, 6.128, 5.843], [8.785, 0.936, 8.628], [5.234, 9.651, 12.16], [10.172, 8.841, 8.622], [9.237, 8.61, 11.402], [2.529, 9.743, 5.647], [4.152, 5.136, 9.771], [0.84, 8.974, 7.45], [9.609, 7.359, 8.748], [9.82, 1.981, 7.979], [0.315, 0.647, 5.959], [2.406, 7.858, 12.714], [5.934, 2.507, 5.553], [5.158, 8.145, 8.317], [4.229, 2.865, 13.113], [8.378, 3.306, 11.54], [3.116, 1.136, 9.072], [9.061, 7.092, 11.858], [5.305, 6.587, 7.935], [10.205, 0.131, 13.58], [7.894, 6.068, 7.454], [4.922, 5.07, 11.213], [7.062, 10.428, 5.507], [6.664, 3.025, 9.545], [6.581, 5.103, 5.395], [7.075, 1.338, 7.705], [5.059, 8.904, 5.27], [7.426, 7.683, 5.434], [5.35, 8.472, 9.874], [10.403, 5.769, 14.082], [6.266, 0.491, 10.098], [7.534, 4.137, 10.403], [0.003, 4.905, 5.982], [1.467, 10.311, 6.732], [2.9, 5.617, 5.776], [6.392, 8.9, 7.575], [5.436, 4.038, 5.86], [2.966, 1.997, 12.387], [4.303, 6.078, 12.274], [8.859, 1.199, 10.186], [0.161, 3.307, 5.829], [8.515, 2.015, 5.656], [6.524, 5.28, 10.892], [0.495, 0.947, 16.628], [10.336, 9.117, 10.211], [2.74, 2.556, 9.802], [9.5, 2.127, 11.384], [6.006, 1.641, 9.037], [7.073, 1.446, 6.086], [10.377, 5.223, 7.581], [4.625, 1.343, 8.284], [3.629, 8.592, 5.94], [8.73, 4.851, 9.584], [6.535, 8.962, 5.936], [9.963, 1.967, 6.359], [4.356, 5.309, 8.2], [0.53, 2.436, 11.081], [9.2, 5.596, 5.261], [2.092, 2.916, 11.274], [3.067, 10.47, 10.181], [6.16, 9.525, 10.859], [9.014, 9.94, 8.14], [1.372, 5.433, 5.308], [4.016, 4.548, 5.189], [2.956, 5.472, 7.402], [5.168, 4.098, 7.476], [2.117, 0.875, 7.805], [9.267, 10.46, 14.841], [3.246, 7.139, 5.368], [9.157, 5.873, 8.434], [7.172, 7.986, 14.185], [4.27, 7.455, 23.811], [2.287, 8.77, 15.772], [0.773, 10.269, 23.766], [6.019, 10.275, 19.612], [5.805, 1.649, 19.001], [0.772, 3.649, 22.276], [4.273, 8.901, 22.289], [1.298, 0.265, 13.854], [6.024, 5.064, 21.794], [2.431, 4.721, 19.555], [0.846, 6.092, 19.698], [6.972, 0.903, 16.034], [4.271, 3.648, 22.278], [0.695, 6.568, 16.839], [2.054, 4.429, 11.813], [6.024, 10.314, 21.804], [0.771, 5.015, 23.751], [7.77, 10.269, 23.765], [7.774, 5.016, 23.751], [2.522, 5.063, 21.795], [0.661, 3.647, 20.115], [5.702, 9.876, 17.731], [2.474, 9.976, 19.493], [7.769, 2.211, 23.807], [0.981, 0.971, 19.478], [7.769, 7.456, 23.81], [9.054, 1.337, 18.42], [6.021, 6.311, 23.381], [0.383, 7.596, 18.457], [4.27, 2.209, 23.809], [0.772, 8.903, 22.291], [10.265, 5.015, 15.928], [0.563, 2.436, 18.013], [2.522, 2.534, 21.994], [9.522, 7.788, 22.0], [7.772, 8.902, 22.29], [9.52, 10.315, 21.809], [5.938, 3.774, 19.083], [6.021, 7.788, 21.998], [2.521, 10.315, 21.807], [9.521, 6.31, 23.381], [9.52, 1.068, 23.39], [2.521, 6.311, 23.381], [3.229, 5.554, 17.859], [9.502, 4.932, 19.657], [0.772, 2.211, 23.806], [9.703, 10.448, 19.732], [6.021, 1.064, 23.388], [4.481, 10.245, 15.339], [8.879, 0.129, 16.745], [0.694, 9.002, 20.198], [5.467, 2.089, 13.775], [9.028, 3.252, 15.399], [4.268, 3.973, 20.144], [7.729, 9.148, 11.024], [9.521, 2.536, 21.996], [4.276, 10.267, 23.763], [7.824, 8.848, 16.748], [4.273, 5.015, 23.751], [4.298, 9.374, 20.173], [9.92, 9.366, 18.034], [5.157, 3.323, 17.158], [5.022, 1.213, 16.938], [9.522, 5.063, 21.794], [6.02, 2.536, 21.995], [7.77, 3.65, 22.277], [2.522, 7.789, 21.999], [8.94, 6.69, 18.735], [3.213, 3.98, 16.304], [2.522, 1.066, 23.389], [7.816, 9.5, 20.069], [0.772, 7.455, 23.81], [8.38, 6.01, 15.915], [6.187, 9.169, 15.506], [1.242, 3.673, 16.088], [9.432, 1.427, 12.835], [9.828, 4.073, 17.887], [3.276, 7.341, 16.724], [3.394, 1.975, 15.844], [3.17, 0.349, 17.825], [9.956, 9.388, 12.612], [2.42, 3.188, 18.241], [2.947, 5.959, 15.262], [3.577, 3.98, 14.092], [7.36, 4.781, 13.642], [6.366, 5.55, 18.354], [2.272, 0.231, 15.835], [5.368, 7.524, 16.454], [7.367, 6.872, 17.332], [2.366, 8.24, 18.416], [2.553, 5.832, 13.254], [3.039, 9.715, 12.302], [7.793, 3.829, 20.081], [8.397, 6.444, 13.725], [4.847, 3.55, 11.751], [7.522, 2.752, 14.296]]}, "structure_after_r2SCAN": {"cell_angstrom": [10.5, 10.5, 29.0], "elements": "O Si Si O Si Si O O O O O O O O Si Si O Si O O Si O Si O O O O O O O O O Si Si Si Si O Si O O O O O O O O O Si Si Si O O Si O Si Si Si O O Si O Si O O O O O O O O Si O O O O Hf O Hf Hf O O Hf O O Hf O O O O O O O O O Hf O O O O Hf Hf O Hf Hf Hf O O Hf O Hf O O Hf Hf Hf O Hf O Hf Hf O Hf O O O O O O O O O O O O Hf O O Hf O O Hf Hf O O O Zr O O O Zr O O O O O O O O Zr O Zr O Zr Ce O Zr O Ce", "tags": "001111010100100111101010100001111000001110011111100001000101111000001001212112212111211222221112121212211222212222211212111111122121111222211212111111111111111111111111", "positions_angstrom": [[3.792, 8.636, 7.576], [7.759, 6.128, 5.843], [8.765, 0.938, 8.6], [5.268, 9.645, 12.185], [10.142, 8.855, 8.567], [9.242, 8.644, 11.298], [2.529, 9.743, 5.647], [4.114, 5.143, 9.75], [0.84, 8.974, 7.45], [9.596, 7.373, 8.71], [9.82, 1.981, 7.979], [0.315, 0.647, 5.959], [2.25, 7.898, 12.513], [5.934, 2.507, 5.553], [5.158, 8.145, 8.317], [4.187, 2.948, 13.061], [8.349, 3.314, 11.519], [3.118, 1.127, 9.075], [9.109, 7.103, 11.67], [5.305, 6.587, 7.935], [10.228, 0.13, 13.474], [7.894, 6.068, 7.454], [4.877, 5.147, 11.199], [7.062, 10.428, 5.507], [6.654, 3.044, 9.528], [6.581, 5.103, 5.395], [7.075, 1.338, 7.705], [5.059, 8.904, 5.27], [7.426, 7.683, 5.434], [5.343, 8.485, 9.87], [10.655, 5.845, 13.861], [6.225, 0.513, 10.12], [7.498, 4.174, 10.393], [0.003, 4.905, 5.982], [1.467, 10.311, 6.732], [2.9, 5.617, 5.776], [6.392, 8.9, 7.575], [5.436, 4.038, 5.86], [2.969, 2.04, 12.326], [4.185, 6.156, 12.197], [8.806, 1.201, 10.154], [0.161, 3.307, 5.829], [8.515, 2.015, 5.656], [6.484, 5.335, 10.826], [0.542, 1.085, 16.45], [10.321, 9.192, 10.128], [2.715, 2.559, 9.752], [9.461, 2.122, 11.35], [5.992, 1.657, 9.05], [7.073, 1.446, 6.086], [10.377, 5.223, 7.581], [4.625, 1.343, 8.284], [3.629, 8.592, 5.94], [8.718, 4.851, 9.576], [6.535, 8.962, 5.936], [9.963, 1.967, 6.359], [4.356, 5.309, 8.2], [0.499, 2.382, 11.038], [9.2, 5.596, 5.261], [2.053, 2.91, 11.216], [3.089, 10.486, 10.204], [6.153, 9.533, 10.856], [8.99, 9.954, 8.066], [1.372, 5.433, 5.308], [4.016, 4.548, 5.189], [2.956, 5.472, 7.402], [5.168, 4.098, 7.476], [2.117, 0.875, 7.805], [9.398, 10.352, 14.776], [3.246, 7.139, 5.368], [9.157, 5.873, 8.434], [7.219, 8.084, 13.96], [4.294, 7.624, 23.597], [2.498, 8.921, 15.32], [0.796, 10.438, 23.552], [6.043, 10.428, 19.395], [5.856, 1.805, 18.787], [0.796, 3.819, 22.062], [4.296, 9.07, 22.075], [1.317, 0.344, 13.663], [6.048, 5.234, 21.58], [2.466, 4.879, 19.364], [0.876, 6.26, 19.482], [7.067, 1.088, 15.824], [4.295, 3.818, 22.064], [0.755, 6.768, 16.624], [1.97, 4.431, 11.692], [6.048, 10.484, 21.59], [0.795, 5.184, 23.537], [7.793, 10.438, 23.552], [7.798, 5.185, 23.537], [2.546, 5.232, 21.581], [0.672, 3.809, 19.893], [5.752, 10.039, 17.499], [2.505, 10.143, 19.292], [7.793, 2.38, 23.593], [1.031, 1.125, 19.262], [7.793, 7.625, 23.596], [9.108, 1.52, 18.226], [6.045, 6.48, 23.167], [0.391, 7.758, 18.269], [4.294, 2.378, 23.595], [0.796, 9.072, 22.077], [10.359, 5.162, 15.751], [0.59, 2.608, 17.823], [2.546, 2.704, 21.78], [9.546, 7.957, 21.786], [7.796, 9.071, 22.076], [9.544, 10.484, 21.596], [5.974, 3.906, 18.893], [6.045, 7.957, 21.784], [2.545, 10.485, 21.593], [9.545, 6.479, 23.167], [9.544, 1.237, 23.176], [2.545, 6.48, 23.167], [3.263, 5.732, 17.69], [9.528, 5.093, 19.458], [0.796, 2.38, 23.592], [9.742, 10.626, 19.542], [6.045, 1.233, 23.174], [4.57, 10.442, 15.135], [8.881, 0.262, 16.588], [0.731, 9.163, 19.98], [5.442, 2.244, 13.773], [9.094, 3.435, 15.183], [4.303, 4.126, 19.93], [7.729, 9.176, 10.949], [9.544, 2.705, 21.782], [4.3, 10.436, 23.549], [7.813, 8.971, 16.551], [4.296, 5.184, 23.538], [4.324, 9.517, 19.943], [9.897, 9.512, 17.864], [5.171, 3.468, 16.942], [5.083, 1.368, 16.7], [9.546, 5.232, 21.58], [6.044, 2.705, 21.781], [7.794, 3.819, 22.063], [2.546, 7.958, 21.785], [8.955, 6.849, 18.525], [3.24, 4.117, 16.167], [2.545, 1.235, 23.175], [7.842, 9.684, 19.847], [0.796, 7.624, 23.596], [8.514, 6.194, 15.693], [6.198, 9.276, 15.303], [1.263, 3.777, 15.954], [9.373, 1.4, 12.785], [9.859, 4.261, 17.673], [3.262, 7.486, 16.484], [3.392, 2.1, 15.649], [3.238, 0.503, 17.623], [9.963, 9.373, 12.527], [2.465, 3.339, 18.069], [2.921, 6.052, 15.106], [3.467, 4.071, 13.966], [7.362, 4.964, 13.479], [6.417, 5.645, 18.073], [2.313, 0.38, 15.714], [5.358, 7.663, 16.215], [7.422, 6.998, 17.124], [2.331, 8.491, 18.088], [2.33, 5.86, 13.153], [3.051, 9.694, 12.353], [7.824, 3.995, 19.869], [8.435, 6.581, 13.569], [4.848, 3.616, 11.716], [7.518, 2.937, 14.167]]}, "run_times": ["melt and quench of 2 cells with the learned potential PET-MAD, 64 runs (168 atoms): 2,177 to 7,781 s each on 4 vCPUs (AMD EPYC, Intel Xeon).", "r²SCAN relaxation, 128 runs (168 atoms): 385 to 3,536 s each on 16 vCPUs (AMD EPYC, Intel Xeon).", "HSE06 single point, 4 runs (168 atoms): 550 to 2,776 s each on 16 vCPUs (AMD EPYC, Intel Xeon)."]}